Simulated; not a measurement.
{"film": "amorphous InGaZnO₄", "defect": "one added O", "series": "Added O atoms in amorphous InGaZnO₄, from site to site", "method": "Plane-wave PAW DFT in our DFT code, at the one k-point (¼, ¼, ¼) and at the film's own fixed lattice. r²SCAN found the structures, with the middle of a smooth cutoff at 330 eV in the searches and then at 540 eV. HSE06, DD-PBE0 and HISS are single points at those structures, at 510 eV. DD-PBE0 has 1/ε∞ = 0.276 of exact exchange, by the film's calculated ε∞, and HISS is a double range-separated hybrid. An even number of electrons was relaxed without spin, and then tested for a lower magnetic state in r²SCAN, but in the hybrids only at a peroxide's saddles with a narrow gap. \"HSE06, relaxed\" is no single point, but has each structure converged again in HSE06. At each charge DFT relaxed starting structures about the site. Where a first round of those gave a form of the wanted sort, with an even number of electrons, a learned potential proposed more. The lowest form of that sort was taken, which needn't be the lowest in the cell. Where hops were searched, it then settled, step by step, into any lower minimum that it reaches with its charge kept, either over less than 0.2 eV or, if that minimum is no hop away, by a way no higher than its lowest hop. The film wasn't annealed about it. At −2 the added O is an oxide ion like the rest, and is taken to be the one that is left over when all O are matched to the perfect film's sites by the least movement. At 0 two O are bonded, as a peroxide. The first starts lay within about 3.5 Å of the chosen O, and were followed wherever they relaxed to. The charge −1, which has one hole within 4.2 Å of the added O, was searched from their forms. A single hole counts as trapped if two atoms have at least 0.45 of its spin in r²SCAN, by Hirshfeld's moments. r²SCAN tends to spread a hole, and to distort the film too little about it. It may find none where a hybrid would, and the hybrids' single points may bind one too weakly. That, or a missed form, would make the correlation energy U too low. So a hole was also relaxed in HSE06 directly, with the metals pushed back from one O near the defect, and the spin set there. It began from r²SCAN's lowest minimum, or from the form with no hole, and r²SCAN's starts may include its result. In \"HSE06, relaxed\", levels and comparisons between sites take the lower of the two forms, unless that hole went over 4.2 Å away. Where it's over 0.1 eV the lower, those comparisons leave out the other methods' values that involve this charge, as a film's means always do. They leave out those values in every method where HSE06's hole didn't stay at the defect, and r²SCAN's lies over 0.2 eV above one that spread or went elsewhere. A formation energy has the Fermi level at the same method's conduction edge, counts O from ½O₂ at rest, and has Kumagai and Oba's correction for a charge's images. A level (q/q′) is the Fermi level at which those charges' lowest forms tie. Unless they say otherwise, levels are counted from the same method's conduction edge in the perfect cell, with its atoms at rest, so a positive one is in the band. The valence edge is that cell's highest filled level, and a level under it means that the holes would rather be in the band. Two charges' forms may lie at different places, and what is calculated from both then includes the energy of that move. The edges are from a 2×2×2 mesh through Γ. Electrons that spread over more than a quarter of the atoms are the band's, and give no value. Atoms' charges and spins, lengths and harmonic wavenumbers are r²SCAN's, the last with all but the defect's own atoms held. A free energy adds the ideal gases, those atoms' modes and an O₂'s spin states, less the chosen O's three modes for each O of the film that those atoms include or replace, and no other change in the film's vibrations or edges. To see whether the glass itself had relaxed, each of r²SCAN's forms was undone and relaxed, which can miss a gain. A form one hop away wasn't, and may include one. It's the end of a hop that was recorded, and others may end lower. In, Ga and Zn count as bonded to O, F or N within 2.65, 2.35 and 2.5 Å, and to Cl within 0.35 more. Two anions are bonded within 2.1 Å, or 2.3 with Cl. A metal's count of O leaves out an added O₂. Its bond to O is broken or made if it passes that length by 0.15 Å on both sides. Coordinates are in Å from the middle of the defect's anions, or from the O that has most of a lone hole, as are a form's distances to the chosen site and to other forms. The film's change leaves out any atom that is added or taken out, with its bonds.", "film's_making": "The film is modelled by 8 cubic, periodic and stoichiometric cells of 168 atoms, with no surface and no hydrogen of their own. A learned potential cooled each from a melt, at 10 K/ps from 1,900 to 700 K, at no pressure. r²SCAN relaxed the cells to zero pressure, though a cube keeps a shear stress of about 1 GPa, and aged them: it put a vacancy (neutral, and +2) or a proton at each O, or a hydride beside each metal atom, relaxed, undid that and relaxed again, and kept any form that was over 0.04 eV lower with no O–O or metal–metal bond. A wider search can still find lower ones. A sputtered or ALD film isn't made so, and its structure may differ.", "known_errors": "At 30 sites of ten such defects in three compositions, r²SCAN's search was repeated with up to twice the starts and other random shakes. Of their 55 forms, 51 kept their energy within 0.05 eV. The other four differed by 0.3 to 0.5 eV (20 to 35% of r²SCAN's mean gap), two each way, so a search can miss a lower form. In cells four times as large, relaxed again in r²SCAN at the lower cutoff and with no new search, 55 formation energies moved by 0.13 eV, and 39 levels by 0.12 (root mean squares; both about 9% of that gap). Those of charged added O, of two holes and of two trapped electrons moved by up to 0.5. At the same structures, 16 r²SCAN levels differed in VASP by 0.04 eV, and 47 formation energies by 0.08 (root mean squares; 3 and 6% of that gap). From each method's conduction edge, 27 two-electron levels of added O, and of N, F or Cl in an O's place, lay on average 0.60 eV higher in r²SCAN than in the RPA with G₀W₀'s edge, and 0.42 higher in HSE06 (20 and 14% of G₀W₀'s gap). DD-PBE0's and HISS's differed from the RPA's by 2 and 4% of it (root mean squares).", "lab_check": "No energy or level of this defect in an amorphous film was compared with a measurement, so those and their trends with composition are unchecked. We found no sound measured energy of a peroxide of In, Ga or Zn. In crystals, the enthalpies of making Li₂O₂, SrO₂ and BaO₂ from their metals' oxides and O₂ were compared with measured ones, at 298 K and with r²SCAN's harmonic modes. HSE06's were too high by 0.29 eV for each added O (a root mean square; 49% of their size), which misses our bar of 0.2 eV, DD-PBE0's by 49%, HISS's by 41% and r²SCAN's by 27%. HSE06's changes between metals were off by 17% of the measured changes, within our bar of 50%. HSE06's gap of amorphous InGaZnO₄ is 21% under measured ones, and DD-PBE0's and HISS's are 8 to 9% over.", "cell": {"atoms": "In24 Ga24 Zn24 O96", "side_Å": 12.93, "film's_density_g/cm³": 5.84}, "site": "cell 2, site 164, an O that was chosen at random, apart from its cell's others", "cell's_gap_eV": {"r²SCAN": 1.43, "HSE06": 2.58, "DD-PBE0": 3.53, "HISS": 3.49, "HSE06, relaxed": 2.64}, "calculated_static_permittivity_in_the_correction": 13.1, "charges": [{"charge": "0", "starting_structures": "48", "it_is": "a peroxide ion", "bonds": ["O–O at 1.500 Å"], "its_anions": [{"atom": "O", "its_metals_(and_how_many_O_each_has)": "Zn at 1.94 Å (4 O), In at 2.19 Å (6 O)", "Bader_charge_e": -0.66}, {"atom": "O", "its_metals_(and_how_many_O_each_has)": "In at 2.16 Å (6 O), In at 2.20 Å (6 O), In at 2.30 Å (6 O)", "Bader_charge_e": -0.75}], "from_the_chosen_site_Å": 3.52, "film's_change": {"furthest_move": "Zn by 0.72 Å", "move_over_0.5_Å": "1 Zn", "bonds_broken": "1 Zn–O", "bonds_made": "1 Zn–O"}, "atoms_within_3.5_Å_xyz": "O -0.47 0.17 0.56; O 0.47 -0.17 -0.56; In 1.22 1.54 0.79; Zn -1.91 1.09 -0.37; In -0.39 -0.97 -2.36; In 2.13 -1.58 -0.20; O 2.48 -0.03 1.36; O -1.68 -2.05 -1.05; O -1.69 0.87 -2.24; O 0.97 2.57 -1.05; O 0.62 -2.88 0.75; O -0.33 2.74 1.83; Zn -0.17 2.12 -2.56; O 1.26 -2.31 -2.10; Ga -1.07 -3.24 0.22", "its_own_atoms'_wavenumbers_cm⁻¹": [874, 504, 443, 349, 326, 215], "formation_energy_eV": {"r²SCAN": 0.56, "HSE06": 0.75, "DD-PBE0": 0.74, "HISS": 0.68, "HSE06, relaxed": 0.74}, "to_add_for_a_free_energy_eV": {"against": "0.2 bar of O₂"}}, {"charge": "−1", "starting_structures": "9", "its_anions": [{"atom": "O", "its_metals_(and_how_many_O_each_has)": "Ga at 1.88 Å (4 O), Zn at 1.92 Å (4 O), In at 2.18 Å (6 O)", "Bader_charge_e": -1.08, "spin": 0.36}], "atoms_with_at_least_0.1_of_the_hole's_spin": [{"atom": "O", "its_metals_(and_how_many_O_each_has)": "In at 2.10 Å (6 O), In at 2.13 Å (6 O), In at 2.18 Å (6 O)", "Bader_charge_e": -0.98, "spin": 0.52, "is_the_defect's_own_atom": false}, {"atom": "O", "its_metals_(and_how_many_O_each_has)": "Ga at 1.88 Å (4 O), Zn at 1.92 Å (4 O), In at 2.18 Å (6 O)", "Bader_charge_e": -1.08, "spin": 0.36, "from_the_first_Å": 2.19, "is_the_defect's_own_atom": true}], "from_the_chosen_site_Å": 4.57, "film's_change": {"furthest_move": "Ga by 1.09 Å", "move_over_0.5_Å": "1 Ga, 1 Zn and 2 O", "bonds_broken": "1 Ga–O and 1 Zn–O", "bonds_made": "1 Zn–O"}, "atoms_within_3.5_Å_xyz": "O 0.00 0.00 0.00; Ga -0.41 -1.06 1.50; Zn -1.23 0.74 -1.27; In 1.79 1.23 -0.22; O 1.36 -0.33 -1.67; O -1.36 0.33 2.25; O 0.34 2.55 0.91; O -1.74 -2.20 0.91; Ga -0.10 1.68 2.51; O -3.03 0.14 -0.80; O 3.13 -0.29 0.42; O -1.01 -2.28 -2.00; O 0.93 -1.86 2.45; O 1.21 -3.03 -0.16; O 1.50 0.84 2.84; O -1.04 0.60 -3.15; O 1.49 2.42 -2.00", "formation_energy_eV": {"r²SCAN": 0.1, "HSE06": 0.31, "DD-PBE0": -0.11, "HISS": -0.17, "HSE06, relaxed": 0.27}, "of_which_the_images'_correction_in_r²SCAN_eV": 0.1, "the_hole_as_it_relaxed_in_HSE06_directly,_with_that_method's_lengths_and_spins": {"its_anions": [{"atom": "O", "its_metals_(and_how_many_O_each_has)": "Ga at 1.87 Å (4 O), Zn at 1.93 Å (4 O), In at 2.16 Å (6 O)", "spin": 0.33}], "atoms_with_at_least_0.1_of_the_hole's_spin": [{"atom": "O", "its_metals_(and_how_many_O_each_has)": "In at 2.11 Å (6 O), In at 2.13 Å (6 O), In at 2.20 Å (6 O)", "spin": 0.58, "is_the_defect's_own_atom": false}, {"atom": "O", "its_metals_(and_how_many_O_each_has)": "Ga at 1.87 Å (4 O), Zn at 1.93 Å (4 O), In at 2.16 Å (6 O)", "spin": 0.33, "from_the_first_Å": 2.14, "is_the_defect's_own_atom": true}], "from_the_chosen_site_Å": 4.54, "from_the_other_charges'_forms_Å": {"0": 1.2, "−2": 0.1}, "film's_change": {"furthest_move": "Ga by 1.10 Å", "move_over_0.5_Å": "1 Ga, 1 Zn and 1 O", "bonds_broken": "1 Ga–O and 1 Zn–O", "bonds_made": "1 Zn–O"}, "formation_energy_eV": {"HSE06, relaxed": 0.27}}}, {"charge": "−2", "starting_structures": "39", "it_is": "an oxide ion", "its_anions": [{"atom": "O", "its_metals_(and_how_many_O_each_has)": "Ga at 1.84 Å (4 O), Zn at 1.90 Å (4 O), In at 2.10 Å (6 O)", "Bader_charge_e": -1.29}], "from_the_chosen_site_Å": 4.45, "film's_change": {"furthest_move": "O by 1.31 Å", "move_over_0.5_Å": "4 O, 1 Ga and 2 Zn", "bonds_broken": "1 Ga–O and 2 Zn–O", "bonds_made": "1 Ga–O and 2 Zn–O"}, "atoms_within_3.5_Å_xyz": "O 0.00 0.00 0.00; Ga -0.41 -0.93 1.53; Zn -1.29 0.83 -1.12; In 1.68 1.24 -0.27; O 1.81 -0.07 -2.03; O -1.40 0.39 2.37; O 0.27 2.61 1.02; O -1.76 -2.12 1.03; O -1.00 -2.21 -1.89; O 3.06 -0.23 0.50; Ga -0.14 1.74 2.62; O 1.20 -2.93 -0.07; O -3.10 0.20 -0.70; O 0.88 -1.77 2.54; O -1.10 0.70 -3.02; In 0.30 -1.05 -3.11; O 1.46 0.90 2.96; O 1.20 2.64 -1.91", "its_own_atoms'_wavenumbers_cm⁻¹": [651, 510, 294], "formation_energy_eV": {"r²SCAN": -0.62, "HSE06": -0.7, "DD-PBE0": -1.52, "HISS": -1.57, "HSE06, relaxed": -0.75}, "of_which_the_images'_correction_in_r²SCAN_eV": 0.36, "to_add_for_a_free_energy_eV": {"against": "0.2 bar of O₂"}}], "between_the_charges'_forms_in_r²SCAN_Å": {"0 and −1": 1.2, "0 and −2": 1.0, "−1 and −2": 0.2}, "levels_from_the_conduction_edge_eV": {"(0/−2)": {"r²SCAN": -0.59, "HSE06": -0.72, "DD-PBE0": -1.13, "HISS": -1.13, "HSE06, relaxed": -0.75}, "(0/−1)": {"r²SCAN": -0.46, "HSE06": -0.44, "DD-PBE0": -0.85, "HISS": -0.85, "HSE06, relaxed": -0.47}, "(−1/−2)": {"r²SCAN": -0.72, "HSE06": -1.01, "DD-PBE0": -1.41, "HISS": -1.4, "HSE06, relaxed": -1.02}}, "those_levels_over_the_valence_edge_eV": {"(0/−2)": {"r²SCAN": 0.84, "HSE06": 1.85, "DD-PBE0": 2.4, "HISS": 2.37, "HSE06, relaxed": 1.89}, "(0/−1)": {"r²SCAN": 0.97, "HSE06": 2.14, "DD-PBE0": 2.68, "HISS": 2.64, "HSE06, relaxed": 2.17}, "(−1/−2)": {"r²SCAN": 0.72, "HSE06": 1.57, "DD-PBE0": 2.12, "HISS": 2.09, "HSE06, relaxed": 1.62}}, "correlation_energy_U,_the_second_electron's_level_less_the_first's_eV": {"r²SCAN": -0.25, "HSE06": -0.57, "DD-PBE0": -0.56, "HISS": -0.55, "HSE06, relaxed": -0.55}, "stablest_of_these_charges_at_the_conduction_edge,_before_any_hop": {"r²SCAN": "−2", "HSE06": "−2", "DD-PBE0": "−2", "HISS": "−2", "HSE06, relaxed": "−2"}, "those_methods_agree_on_it": true, "note_on_the_runs": "A run of rough relaxations has up to four, with the time of all and the steps of the longest.", "run_times": ["rough r²SCAN relaxations of a search, in our DFT code, 38 runs (168 to 169 atoms): 65 to 1,394 s each on 4 vCPUs (AMD EPYC, Intel Xeon).", "relaxations with a learned potential, and not DFT, 2 runs (169 atoms): 7 to 9 s each on one shared H100.", "r²SCAN relaxation and single point, in our DFT code, 7 runs (168 to 169 atoms): 148 to 634 s each on 8 vCPUs (AMD EPYC, Intel Xeon).", "single points in HSE06, DD-PBE0, HISS, with the search for lower states, in our DFT code, 4 runs (168 to 169 atoms): 41 to 130 s each on one H100.", "HSE06 relaxation and single point, in our DFT code, 4 runs (169 atoms): 26 to 52 s each on one H100.", "r²SCAN force constants by finite differences, in our DFT code, 3 runs (168 to 169 atoms): 210 to 521 s each on 8 vCPUs (AMD EPYC, Intel Xeon).", "the molecule O₂ in each method, in our DFT code (2 atoms): 231 s on 8 vCPUs (AMD EPYC).", "HSE06 relaxation and single point, in our DFT code (168 atoms): 28 s on one H200.", "single points in r²SCAN, HSE06, DD-PBE0, HISS, with the search for lower states, in our DFT code (168 atoms): 114 s on one H200.", "single points in HSE06, with the search for lower states, in our DFT code (168 atoms): 34 s on one H200."]}